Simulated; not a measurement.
{"formula": "SnNbF6", "space_group": "C2/m", "property": "band gap", "method": {"name": "HSE06, without phonons or spin–orbit coupling", "program": "dft", "known_error": "In our one test on a magnet of a 4d or 5d metal HSE06's gap was about 2 eV wider than the measured one, and in 44 magnetic insulators of 3d metals it missed by 0.7 eV on average."}, "notes": ["The least direct gap is taken within one spin.", "HSE06's band edges were sought on its k-mesh, at points where the ground state's bands lie at or near their edges, and where its own levels pointed to a narrower gap. So a place that symmetry doesn't fix is usually taken from those bands, and is only rough.", "Spin–orbit coupling, which is left out, may change this gap.", "An atomic sphere holds only a third to three quarters of a 4d or 5d ion's spin.", "Coordinates of k are in the reciprocal axes of the conventional cell.", "The remaining notes are on the crystal's structure and ground state.", "r²SCAN can choose the wrong magnetic order, or give one to a crystal that really has none."], "caution": "The crystal's structure or ground state is in some doubt; see the notes after the results.", "values": {"band_gap_eV": 2.11, "gap_type": "indirect", "valence_top_at": "zone-boundary point k = (1, 0, 0)", "conduction_bottom_at": "zone-boundary point k = (0, 0, 0.5)", "least_direct_gap_eV": 2.24, "least_direct_gap_at": "near k = (0.22, 0, −0.5)", "band_gap_with_spin_orbit_eV": null, "sizes_of_the_largest_moments_within_atomic_spheres_μB": {"Nb": 0.5}}, "structure": {"cell": {"a": 9.498, "b": 6.351, "c": 5.717, "beta": 120}, "sites": [["Sn", "2a", 0, 0, 0], ["Nb", "2d", 0, 0.5, 0.5], ["F", "4i", 0.2653, 0, 0.3929], ["F", "8j", 0.0587, 0.2723, 0.7701]], "relaxed_in": "r²SCAN", "starting_structure": "a calculated one from the Alexandria database"}, "ground_state": {"method": "r²SCAN", "program": "dft", "energy_above_hull_meV_per_atom": 100, "band_gap_eV": 0.64, "band_gap_with_spin_orbit_eV": 0.61, "magnetic_order": "ferromagnetic", "kind_of_order_is_decided_in_this_method": false}, "notes_on_the_results": {"notes": ["Both edges belong to the majority spin.", "HSE06 with spin–orbit coupling isn't set up here for magnets. The change that the coupling makes in r²SCAN would leave a gap of 2.08 eV, but what it does to this partly filled shell there needn't hold in HSE06.", "The remaining notes are on the crystal's structure and ground state.", "The magnetic order is undecided, since the lowest states are too close to rank with confidence.", "The gap depends on the order: in r²SCAN and on the same k-points, another state, with opposed spins and no net moment, has a gap that is 0.16 eV wider."]}, "run_times": {"this_property": ["HSE06 single point with band energies (8 atoms, 48 k-points, bands at 4 k-points, spin-polarised): 22 s on 16 vCPUs (AMD EPYC)."]}}